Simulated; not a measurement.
{"formula": "CsTl2MnBr6", "space_group": "P2_1/c", "property": "magnetic ground state among collinear orders", "method": {"name": "r²SCAN+U+rVV10 (U = 1.7 eV on Mn)", "program": "dft", "known_error": "On oxides and halides with a U in our tests, it told rightly whether a magnet has a net moment or is an antiferromagnet in 158 of 184, missed measured ordered moments by 0.3 μB on average, and gave an order to 10 of 11 that really have none. Its competing phases and elements may have used any of our builds. Put on one zero, their energies agreed within 0.13 meV per atom in nine of ten, but about one magnetic run in fifty ended in another state."}, "notes": ["The moments are spins alone, and a site's is that within a sphere whose radius is about 0.4 of its atom's shortest bond.", "A label such as Br2 counts that element's sites, in the structure's order.", "The values with spin–orbit coupling rest on a further run, with no atom moved and the spins started along c. All the others leave it out.", "In our tests on five chlorides and bromides, the gap in r²SCAN with a U was up to 1.5 eV too narrow."], "caution": "Some of these results are doubtful; see the notes after them.", "structure": {"cell": {"a": 7.558, "b": 9.168, "c": 11.744, "beta": 122.26}, "sites": [["Cs", "2a", 0, 0, 0], ["Tl", "4e", 0.2093, 0.0473, 0.739], ["Mn", "2d", 0.5, 0, 0.5], ["Br", "4e", 0.1684, 0.1543, 0.476], ["Br", "4e", 0.2462, 0.6927, 0.8492], ["Br", "4e", 0.4614, 0.1338, 0.3025]], "relaxed_in": "r²SCAN+U+rVV10 (U = 1.7 eV on Mn)", "starting_structure": "a calculated one from the Alexandria database"}, "values": {"magnetic_order": "ferromagnetic", "kind_of_order_is_decided_in_this_method": true, "net_moment_μB_per_formula_unit": 4.0, "magnetisation_T": 0.14, "site_moments_μB": {"Mn": 4.05, "Br2": -0.07, "Br3": -0.07}, "with_spin_orbit": {"sizes_of_spin_moments_μB": {"Mn": 4.05}, "net_spin_moment_μB_per_formula_unit": 4.01}, "without_it_on_the_same_k_points": {"sizes_of_spin_moments_μB": {"Mn": 4.05}, "net_spin_moment_μB_per_formula_unit": 4.0}, "list_of_orders": [{"order": "parallel spins", "energy_meV_per_magnetic_atom": 0}, {"order": "spins opposed in none of the Mn–Mn pairs at 7.45 Å and half at 7.56 Å", "energy_meV_per_magnetic_atom": 2.8}, {"order": "spins opposed in all of the Mn–Mn pairs at 7.45 Å and all at 7.56 Å", "energy_meV_per_magnetic_atom": 3.7}, {"order": "spins opposed in half of the Mn–Mn pairs at 7.45 Å and none at 7.56 Å", "energy_meV_per_magnetic_atom": 5.1}]}, "ground_state": {"method": "r²SCAN+U+rVV10", "program": "dft", "energy_above_hull_meV_per_atom": 104}, "notes_on_the_results": {"notes": ["By their coarse meshes of k-points, the list's energies can be several meV off.", "The crystal's relaxation moved far from the starting structure.", "This is the lowest state found from 12 collinear starts. The list's distances and energies, per Mn, are from rougher runs with fewer k-points, on the structure relaxed from parallel spins. With the full k-points, and relaxed only where that promised a gain, the best other state of short period (spins opposed in all of the pairs at 7.45 Å and all at 7.56 Å) lies 3.7 meV per Mn higher. An order that turns over less often, as with two layers up and two down, or unevenly, as with one spin in four, lies closer to parallel spins, at +3.0 meV per Mn with the full k-points, but isn't counted as the best other state. The list leaves out further states, from +5.3 up.", "The electrons with a U may settle in several states, and this is the lowest that a search found in this cell."]}}